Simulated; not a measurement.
{"formula": "NaLi3SiO4", "space_group": "I4_1/a", "property": "point defect", "of": {"defect": "interstitial O"}, "method": {"name": "HSE06 supercell at one k-point, with the atoms held where r²SCAN left them after a search in PBEsol, and corrected for its size", "program": "VASP 6.6.1, with our DFT code for the band gap and the permittivities, and pydefect 0.10.1 for the correction"}, "notes": ["Charges from +2 to −2 were calculated, in a supercell of 72 atoms whose images lie 9.9 Å apart. There, at one mean-value k-point, away from Γ, VASP relaxed 16 defect structures with PBEsol, and then, with r²SCAN, the best at each charge that the defect held. A relaxation stops, often at its first step in the second functional, once it is predicted to gain under 4 meV more in the first or 8 meV in the second, and that gain is counted. One that runs out of steps may have up to 50 meV left. The size correction (after Kumagai and Oba) uses a static permittivity of 7.4 to 8.1 by axis.", "Each charge's spin was chosen at a k-point that splits degenerate levels, and in PBEsol unless another came close there, so a higher one may be the true one. Only its likeliest places were calculated, so a lower one may have been missed. Only the nearest neighbours are listed, so longer bonds may be left out.", "The remaining notes are on the crystal's structure and ground state.", "The gap in r²SCAN is typically 20 to 30% too narrow, by our tests."], "caution": "Some of these results are doubtful; see the notes after them.", "values": {"host_band_gap_eV": 6.47, "stable_charges": [1, 0, -1, -2], "transition_levels": [{"charges": "+1/0", "above_valence_band_eV": 0.83, "below_conduction_band_eV": 5.64}, {"charges": "0/-1", "above_valence_band_eV": 3.26, "below_conduction_band_eV": 3.21}, {"charges": "-1/-2", "above_valence_band_eV": 4.12, "below_conduction_band_eV": 2.36}]}, "structure": {"origin_choice": 2, "cell": {"a": 10.731, "c": 12.571}, "sites": [["Na", "16f", 0.2214, 0.0136, 0.4046], ["Li", "16f", 0.0003, 0.385, 0.3212], ["Li", "16f", 0.0201, 0.092, 0.056], ["Li", "16f", 0.03, 0.0895, 0.5632], ["Si", "16f", 0.0383, 0.0691, 0.8054], ["O", "16f", 0.0397, 0.3982, 0.9138], ["O", "16f", 0.0519, 0.4234, 0.7009], ["O", "16f", 0.0829, 0.4235, 0.1834], ["O", "16f", 0.0951, 0.4138, 0.453]], "relaxed_in": "r²SCAN", "starting_structure": "a measured one from the Crystallography Open Database"}, "ground_state": {"method": "r²SCAN", "program": "our DFT code", "energy_above_hull_meV_per_atom": 0, "magnetic_order": "none"}, "notes_on_the_results": {"notes": ["VASP then ran HSE06 on five of the defect's structures and on the perfect cell, with the atoms held. Those are the states that were stable in r²SCAN or might become so, and the hybrid hasn't tested any other charge. The valence-band top is the perfect cell's highest level, moved by r²SCAN's step from its k-point to the true top, and the gap of 6.5 eV is HSE06's by our DFT code.", "As the Fermi level rises through the gap, the defect's charge goes from +1 to 0, then −1, then −2. (+1/0) lies 0.83 eV above the valence-band top and 5.64 eV below the conduction-band bottom. (0/−1) lies 3.26 eV above the valence-band top and 3.21 eV below the conduction-band bottom. (−1/−2) lies 4.12 eV above the valence-band top and 2.36 eV below the conduction-band bottom.", "Counting from the valence-band top, the study from r²SCAN's energies, in the same gap, has (+1/0) at 0.97 eV; (0/−1) at 3.03 eV; (−1/−2) at 4.21 eV.", "At a charge of −2, it has 2 Si at 1.82 Å and 4 Li at 1.92 to 2.27 Å. At a charge of −1, with one unpaired electron and 74% of the atoms' spin on one O, it has 5 Li at 1.83 to 2.05 Å. At a charge of 0, it has 1 O at 1.51 Å and 1 Li at 1.84 Å. At a charge of +1, with one unpaired electron and 59% of the atoms' spin on one O, it has 1 O at 1.38 Å.", "At a charge of +1, HSE06 leaves a force of 1.3 eV/Å, net of any in the perfect cell, on an atom, so that state might gain up to some tenths of an eV by relaxing.", "In the study in r²SCAN, the last hole at a charge of +1 is bound hardly more deeply, if at all, than one that traps itself in the perfect crystal, which gains 0.95 eV with its self-interaction avoided. So it may belong or pass to the host, and that charge may not be stable. HSE06 often makes so wide a gap too narrow, by a few tenths of an eV or, in the widest, by over 2 eV, so levels may lie further from one edge or both than is given, and one just inside the true gap may be missed."], "on_the_method": {"known_error": "This sort of defect wasn't checked systematically, but donors' levels deeper than 0.1 eV were 0.3 eV from measured ones on average, and anion vacancies' 0.5 eV."}}, "run_times": {"this_property": ["Our DFT code, r²SCAN single point (72 atoms, 16 k-points): 7 s on 16 vCPUs (AMD EPYC).", "Our DFT code, HSE06 single point with band energies (72 atoms, 2×2×2 k-mesh, bands at 2 k-points): 4.9 min on 16 vCPUs (AMD EPYC).", "Our DFT code, r²SCAN single point with band energies (72 atoms, 3×3×3 k-mesh, bands at 4 k-points): 11 s on 16 vCPUs (AMD EPYC).", "Our DFT code, r²SCAN DFPT Γ-point phonons, permittivity and Born charges with their ground state (72 atoms, 16 k-points, further k-points of its own for the field's response): 4.5 min on 16 vCPUs (AMD EPYC).", "pydefect, finite-size charge corrections, 19 runs: 2 to 4 s each on 4 vCPUs (AMD EPYC), summing to 51 s.", "Its runs, timed or not, include those on the perfect crystal, and the semilocal search for the defect's structures."]}}